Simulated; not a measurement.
{"formula": "C26H30N12O8", "space_group": "P-1", "property": "band gap", "method": {"name": "HSE06, without phonons or spin–orbit coupling, but for the values that name the coupling", "program": "dft", "known_error": ""}, "notes": ["Coordinates of k are in the reciprocal axes of the conventional cell."], "values": {"band_gap_eV": 3.85, "gap_type": "indirect, but nearly direct", "valence_top_at": "zone-boundary point k = (0, 0.5, 0.5)", "conduction_bottom_at": "zone-boundary point k = (0, 0, 0.5)", "least_direct_gap_eV": 3.87, "least_direct_gap_at": "zone-boundary point k = (0, 0, 0.5)", "band_gap_with_spin_orbit_eV": 3.85}, "structure": {"cell": {"a": 5.101, "b": 11.379, "c": 12.12, "alpha": 74.41, "beta": 87.32, "gamma": 86.57}, "sites": [["C", "2i", 0.0073, 0.496, 0.3411], ["C", "2i", 0.0203, 0.8335, 0.5373], ["C", "2i", 0.038, 0.1534, 0.0962], ["C", "2i", 0.0644, 0.8394, 0.3162], ["C", "2i", 0.1039, 0.4787, 0.4614], ["C", "2i", 0.1454, 0.1008, 0.6405], ["C", "2i", 0.1868, 0.774, 0.9683], ["C", "2i", 0.192, 0.4419, 0.2652], ["C", "2i", 0.2324, 0.7751, 0.4935], ["C", "2i", 0.3473, 0.028, 0.7201], ["C", "2i", 0.3588, 0.7072, 0.9128], ["C", "2i", 0.4099, 0.3606, 0.9234], ["C", "2i", 0.4187, 0.7074, 0.1309], ["H", "2i", 0.0055, 0.8297, 0.6279], ["H", "2i", 0.0249, 0.4064, 0.7019], ["H", "2i", 0.0785, 0.8437, 0.2257], ["H", "2i", 0.162, 0.3825, 0.4987], ["H", "2i", 0.1843, 0.5432, 0.6578], ["H", "2i", 0.1696, 0.0882, 0.9602], ["H", "2i", 0.2345, 0.4213, 0.1118], ["H", "2i", 0.282, 0.5292, 0.4568], ["H", "2i", 0.2468, 0.4167, 0.8798], ["H", "2i", 0.3402, 0.0932, 0.2731], ["H", "2i", 0.3362, 0.7076, 0.8244], ["H", "2i", 0.3526, 0.0392, 0.0857], ["H", "2i", 0.3857, 0.7253, 0.5494], ["H", "2i", 0.445, 0.7082, 0.2192], ["H", "2i", 0.5038, 0.9538, 0.5948], ["O", "2i", 0.0675, 0.1587, 0.1957], ["O", "2i", 0.1034, 0.4594, 0.1605], ["O", "2i", 0.3557, 0.0377, 0.8197], ["O", "2i", 0.4016, 0.3882, 0.2954], ["N", "2i", 0.169, 0.104, 0.5295], ["N", "2i", 0.1964, 0.088, 0.0425], ["N", "2i", 0.2168, 0.7744, 0.0769], ["N", "2i", 0.2544, 0.7771, 0.383], ["N", "2i", 0.4399, 0.3597, 0.0324], ["N", "2i", 0.4925, 0.0469, 0.3218]], "relaxed_in": "r²SCAN+rVV10", "starting_structure": "a measured one from the Crystallography Open Database"}, "ground_state": {"method": "r²SCAN+rVV10", "program": "dft", "energy_above_hull_meV_per_atom": 191, "band_gap_eV": 2.64, "magnetic_order": "none"}, "notes_on_the_results": {"notes": ["At their nearest, the two edges' k-points lie 0.29 Å⁻¹ apart.", "Spin–orbit coupling doesn't change the gap in r²SCAN on this structure, and so is taken not to change HSE06's.", "The remaining notes are on the crystal's structure and ground state.", "Its volume ends 8% smaller than in the measured structure from which it began. The calculation leaves out thermal and zero-point expansion."]}, "run_times": {"this_property": ["HSE06 single point with band energies (76 atoms, 12 k-points, bands at 6 k-points): 40 s on 32 vCPUs (Intel Xeon).", "r²SCAN single point, 2 runs (76 atoms): 9 s (16 k-points) and 18 s (72 k-points) on 16 vCPUs (AMD EPYC).", "r²SCAN single point with band energies, 3 runs (76 atoms, 16 k-points): from 17 s (bands at 49 k-points) to 65 s (bands at 30 k-points) on 16 vCPUs, summing to 1.9 min.", "r²SCAN+SOC single point with band energies (76 atoms, 16 k-points, with a search for the band edges over many further k-points): 24 s on 16 vCPUs (AMD EPYC).", "Together these used 66 vCPU-minutes.", "Of these, the runs added for a study of the band edges with spin–orbit coupling (methods run: r²SCAN, r²SCAN+SOC) used 44 vCPU-minutes.", "A calculation may also rest on runs that weren't added for it."]}}